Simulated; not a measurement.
{"formula": "CaMnGeO4", "space_group": "Pnma", "property": "electronic permittivity and Born charges", "method": {"name": "HSE06 perturbation theory, with the ions held, on the structure from r²SCAN+U (U = 1.7 eV on Mn), in its magnetic order", "program": "dft", "known_error": "In our tests of HSE06 on 15 magnetic insulators, beside four in which it gave no value or didn't finish, the electronic permittivity was typically 6% from the measured one, and no crystal's mean error was much over 10%, except in two compounds of Eu, whose values were 20 and 51% too high."}, "notes": ["The indices and the reflectance, at normal incidence, hold well below the gap and above the vibrations, and the polarisability is by Clausius and Mossotti's relation. A single permittivity is a mean over directions, and the single index and the reflectance follow from the mean electronic permittivity. The principal indices are listed lowest first, and the birefringence is their spread.", "Tensors have x along a and y in the plane of a and b, and a Born tensor is that of the atom at its site's listed position, with a row for each direction of the field. An element's sites are numbered in the structure's order.", "The structure's stability wasn't tested in HSE06.", "The remaining notes are on the crystal's structure and ground state.", "In our tests on oxides of divalent Mn or Ni, the gap in r²SCAN with a U was mostly too narrow, by up to 1.8 eV.", "r²SCAN+U can choose the wrong magnetic order, or give one to a crystal that really has none."], "caution": "The crystal's structure or ground state is in some doubt; see the notes after the results.", "structure": {"cell": {"a": 11.311, "b": 6.534, "c": 5.103}, "sites": [["Ca", "4c", 0.2238, 0.25, 0.4885], ["Mn", "4a", 0, 0, 0], ["Ge", "4c", 0.4131, 0.25, 0.9248], ["O", "4c", 0.053, 0.25, 0.7372], ["O", "4c", 0.4148, 0.25, 0.2662], ["O", "8d", 0.1545, 0.5368, 0.2729]], "relaxed_in": "r²SCAN+U (U = 1.7 eV on Mn)", "starting_structure": "a calculated one from the Materials Project"}, "values": {"electronic_permittivity": 3.12, "refractive_index": 1.77, "principal_refractive_indices": [1.72, 1.768, 1.813], "birefringence": 0.094, "reflectance_below_the_gap": 0.077, "electronic_polarisability_Å3_per_formula_unit": 9.33, "electronic_permittivity_tensor": [[2.96, 0, 0], [0, 3.13, 0], [0, 0, 3.29]], "born_charges_e": [{"site": "Ca", "mean": 2.42, "tensor": [[2.8, 0, 0.13], [0, 2.36, 0], [-0.04, 0, 2.11]]}, {"site": "Mn", "mean": 2.28, "tensor": [[1.79, -0.4, 0.18], [-0.41, 2.44, -0.3], [0.03, -0.02, 2.61]]}, {"site": "Ge", "mean": 2.92, "tensor": [[2.47, 0, 0.06], [0, 2.91, 0], [-0.07, 0, 3.39]]}, {"site": "O1", "mean": -1.9, "tensor": [[-2.03, 0, -0.02], [0, -1.79, 0], [0.05, 0, -1.89]]}, {"site": "O2", "mean": -1.92, "tensor": [[-1.45, 0, -0.08], [0, -1.68, 0], [-0.11, 0, -2.63]]}, {"site": "O3", "mean": -1.9, "tensor": [[-1.79, 0.25, 0.02], [0.25, -2.12, -0.07], [-0.06, 0.01, -1.79]]}]}, "ground_state": {"method": "r²SCAN+U", "program": "dft", "energy_above_hull_meV_per_atom": 0, "magnetic_order": "antiferromagnetic"}, "notes_on_the_results": {"notes": ["The remaining notes are on the crystal's structure and ground state.", "In rougher runs, whose k-points may differ, another magnetic order lies only 1.8 meV per Mn above the one that is given, and has a gap in r²SCAN+U that is about 0.3 eV narrower."]}, "run_times": {"this_property": ["HSE06 single point (28 atoms, 12 k-points, spin-polarised): 45 s on 16 vCPUs (AMD EPYC).", "HSE06 DFPT permittivity and Born charges with their ground state (28 atoms, 12 k-points, further k-points of its own for the field's response, spin-polarised): 7.8 min on 32 vCPUs (AMD EPYC).", "Together these used 4.4 vCPU-hours."]}}